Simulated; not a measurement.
{"formula": "Ti3MoRu", "space_group": "Cmcm", "property": "relaxed structure and formation energy", "method": {"name": "r²SCAN", "program": "dft", "known_error": "On alloys and other crystals with few anions or none in our tests, it missed measured formation enthalpies by 0.05 eV per atom and volumes by 1.5% on average. Its competing phases and elements may have used any of our builds. Put on one zero, their energies agreed within 0.13 meV per atom in nine of ten, but about one magnetic run in fifty ended in another state."}, "notes": ["A learned potential took the relaxation's first steps, and DFT finished it. No distortion of lower symmetry was looked for, except any that an order of spins or orbitals brings, so the crystal may be unstable against one.", "The hull is built from a list of measured and predicted phases of these elements, in the same method. Most of those were relaxed by a learned potential and then loosely by DFT, which in a few left the potential's cell as it was.", "In our tests the cohesive energies of 22 transition metals missed by 0.4 eV per atom on average, and a compound carries its elements' errors in proportion.", "The states at the Fermi level are averaged over about 0.1 eV.", "A label such as Ti1 counts that element's sites, in the structure's order.", "The formation energy is relative to ω-Ti (lower in r²SCAN than its usual form), bcc Mo and hcp Ru.", "Our list of phases has no other structure of this formula, so none was compared."], "caution": "Some of these results are doubtful; see the notes after them.", "structure": {"cell": {"a": 4.449, "b": 15.748, "c": 4.447}, "sites": [["Ti", "4c", 0, 0.0603, 0.25], ["Ti", "4c", 0, 0.2498, 0.25], ["Ti", "4c", 0, 0.4387, 0.25], ["Mo", "4c", 0, 0.8514, 0.25], ["Ru", "4c", 0, 0.6501, 0.25]], "relaxed_in": "r²SCAN", "before_relaxation": {"source": "a calculated one from the Alexandria database", "space_group": "Cmcm", "cell": {"a": 4.464, "b": 15.725, "c": 4.463}, "sites": [["Ti", "4c", 0, 0.059, 0.25], ["Ti", "4c", 0, 0.2498, 0.25], ["Ti", "4c", 0, 0.4399, 0.25], ["Mo", "4c", 0, 0.8523, 0.25], ["Ru", "4c", 0, 0.6493, 0.25]]}}, "values": {"formation_energy_eV_per_atom": -0.351, "energy_above_hull_meV_per_atom": 48, "cohesive_energy_eV_per_atom": 5.55, "band_gap_eV": 0.0, "states_at_fermi_level_per_eV_per_atom": 0.82, "unenhanced_sommerfeld_coefficient_mJ_per_K2_per_mol_of_atoms": 1.94, "density_g_per_cm3": 7.26, "volume_Å3_per_atom": 15.58, "magnetic_order": "ferromagnetic", "kind_of_order_is_decided_in_this_method": false, "net_moment_μB_per_formula_unit": 1.08, "dimensions_of_bonding": 3, "is_polar": false, "nearest_neighbours_Å": {"Ti–Mo": 2.61, "Ti–Ru": 2.63}, "neighbours": {"Ti1": "3 Mo (2 at 2.62 and 1 at 3.29 Å), 2 Ru at 2.64 Å and 9 Ti at 2.92 to 3.15 Å", "Ti2": "4 Ru (2 at 2.72 and 2 at 2.73 Å), 4 Mo at 2.74 Å and 6 Ti (1 at 2.97, 1 at 2.98 and 4 at 3.15 Å)", "Ti3": "2 Mo at 2.61 Å, 3 Ru (2 at 2.63 and 1 at 3.33 Å) and 9 Ti (4 at 2.94, 1 at 2.97 and 4 at 3.15 Å)", "Mo": "9 Ti (8 at 2.61 to 2.74 and 1 at 3.29 Å) and 5 Ru (4 at 3.15 and 1 at 3.17 Å)", "Ru": "9 Ti (8 at 2.63 to 2.73 and 1 at 3.33 Å) and 5 Mo (4 at 3.15 and 1 at 3.17 Å)"}, "lowest_mixture_of_other_formulas": [{"formula": "Ti4Ru", "space_group": "R-3m", "share_of_atoms": 0.5, "formation_energy_eV_per_atom": -0.348, "structure_is_by_analogy": true}, {"formula": "Ti2Mo2Ru", "space_group": "I4/mmm", "share_of_atoms": 0.5, "formation_energy_eV_per_atom": -0.451, "structure_is_by_analogy": true}], "energy_above_that_mixture_meV_per_atom": 48}, "notes_on_the_results": {"notes": ["The magnetic order is undecided, since the lowest states are too close to rank with confidence. DFT often gives a metal weak moments that the real one lacks, so this one's may not be real."]}, "run_times": {"relaxation_and_ground_state": ["The learned potential PET-MAD, first guess at the structure, which DFT may not use (10 atoms): 9 s on 4 vCPUs (AMD EPYC).", "r²SCAN single point, 8 runs (10 atoms): from 11 s (224 k-points, light settings) to 34 s (224 k-points, spin-polarised, light settings) on 4 vCPUs (AMD EPYC), summing to 3.1 min.", "r²SCAN single point, 11 runs (spin-polarised): from 20 s (20 atoms, 112 k-points, light settings) to 99 s (20 atoms, 108 k-points, light settings) on 16 vCPUs (AMD EPYC), summing to 8.2 min.", "r²SCAN relaxation, 2 runs (spin-polarised): 17 s (10 atoms, 280 k-points, 6 steps) and 65 s (20 atoms, 288 k-points, 5 steps) on 16 vCPUs (AMD EPYC).", "r²SCAN single point, 3 runs (10 atoms, 224 k-points, spin-polarised, light settings): 2.4 to 3.8 min each on 4 vCPUs (AMD EPYC), summing to 9.3 min.", "r²SCAN single point, 6 runs (20 atoms, spin-polarised, light settings): from 43 s (112 k-points) to 3.3 min (144 k-points) on 16 vCPUs (AMD EPYC), summing to 10 min.", "r²SCAN single point with band energies (10 atoms, 576 k-points, bands at 262 k-points, spin-polarised): 22 s on 16 vCPUs (AMD EPYC).", "Together these used 6.3 vCPU-hours."]}}